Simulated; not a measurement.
{"material": "amorphous SiO₂/largely crystalline HfO₂ with an oxide layer of 75% Tc and 25% Be", "family": "dipole layers between amorphous silica and largely crystalline hafnia", "design": {"dopant": "Be", "codopant": "Tc", "share": 75}, "added_cations_1e14_per_cm2": {"Be": 1.81, "Tc": 5.44}, "method": "Learned potentials made this structure. NEP89 quenched the two films, and PET-MAD relaxed them, and then, with every mass set to 25 u, melted the middle of the stack at 5000 K, held it at 3200 K for 4.5 ps, cooled it to 1400 K in 9 ps and then to 100 K, and relaxed it. r²SCAN at 500 eV (PAW, Γ point, dipole correction) then relaxed it for up to 12 steps, towards 0.12 eV/Å. Atoms tagged 0 stayed where the potentials put them, and those tagged 2 moved as one body. The undoped stacks' and crystalline oxides' values were calculated beforehand in the DFT code, with the same PAW files. A threshold shift is the vacuum step of a blank, which is the same stack with a layer of HfO₂, less this stack's. In trials with Tc alone, no chain of bonds joined the silica to the hafnia in 8 of 11 cells. The shift of such a cell is that of two separate faces with the oxide between them, and not of a bonded gate stack.", "check_against_measurements": "This method missed its check: for six elements, differences between mean shifts were 0.32 V off, where 0.25 was allowed and predicting no change gives 0.44. That supports a large change's direction, and not its size. The other quantities are unchecked. No measured shift was compared for Be. No measured shift was compared for Tc.", "limits": "There is no silicon channel, gate metal or fixed charge, and the layer was put at the interface by hand. The potentials have no explicit long-range electrostatics. PET-MAD's energies favour large dipoles more than r²SCAN's do, so it probably exaggerates differences between layers. The slab's free faces can set its gap. The melt's height is fixed by an assumed volume for each oxide, which the added thickness mostly repeats.", "note": "This is one small glass. Its step scatters from glass to glass by 0.6 to 1.2 V, depending on the layer, so only the mean of many is a prediction. A state's shares are as the DFT code divides it among the atoms, and another division would give other shares.", "zero_of_the_shifts": "The blank only adds HfO₂ to HfO₂, which should shift nothing, yet its vacuum step lies 0.26 ± 0.05 V from that of the stack with no layer, for an unknown cause. So the zero of these shifts is unsure by about that much, and those from the blank were mostly more negative than the measured ones.", "r2SCAN": {"vacuum_step_hafnia_less_silica_eV": -2.924, "slab_gap_eV": 1.321, "highest_filled_state_shares": {"O": 0.97, "Si": 0.03, "Hf": 0.0, "Be": 0.0, "Tc": 0.0}, "lowest_empty_state_shares": {"O": 0.48, "Si": 0.0, "Hf": 0.02, "Be": 0.0, "Tc": 0.5}, "threshold_shift_V": 1.822, "largest_force_left_eV_per_angstrom": 0.132, "dopants": {"Be": {"effective_coordination_number": 3.47, "oxygen_bond_angstrom": 1.576, "share_of_its_oxygens_on_Si": 0.0, "share_of_its_oxygens_on_Hf": 0.86}, "Tc": {"effective_coordination_number": 3.86, "oxygen_bond_angstrom": 1.708, "share_of_its_oxygens_on_Si": 0.0, "share_of_its_oxygens_on_Hf": 0.42}}, "Si_O_Si_bridges": 48, "oxygens_on_one_Si": 0, "O_O_bonds": 0}, "structure_from_the_learned_potentials": {"cell_angstrom": [10.5, 10.5, 31.0], "elements": "O Si O Si O O Si Si O Si O Si O O O O Si O O O O Si Si O O O Si O O O O O Si O O O O Si O O O O Si O O Si Si Si O O O Si O O Si O O O O O O Si Si O O O O O Si Si Si Si O O O O O Hf O Hf O Hf O O O O Hf O O O Hf O O O Hf Hf O O O O O Hf O O O Hf O O O O O Hf Hf Hf Hf Hf Hf O O Hf O O O O Hf Hf O Hf O O Hf O Hf O O O O Hf Hf Hf O O O O Be O O O O O O Tc O O O Tc O O Be Tc O O Tc O Tc O Tc O O O O O O O O", "tags": "1100011110000011101010000110011010101000100101000000110010011111111111001212111211112212122112111112212212221221121221222122121222221111221212111111111111111111111111111111111", "positions_angstrom": [[2.786, 10.268, 12.675], [7.016, 2.264, 11.124], [5.775, 4.204, 5.437], [0.482, 7.724, 6.08], [7.397, 4.171, 7.447], [2.817, 3.789, 9.876], [5.584, 10.424, 10.627], [3.65, 8.934, 12.167], [6.959, 3.518, 12.126], [7.151, 4.893, 6.0], [1.87, 5.605, 8.315], [2.647, 4.184, 8.326], [4.549, 8.046, 6.338], [10.038, 4.964, 7.311], [7.058, 2.634, 9.541], [7.024, 5.298, 10.306], [6.279, 6.59, 9.722], [0.224, 9.252, 5.536], [7.478, 7.698, 9.657], [6.677, 8.81, 7.451], [5.675, 1.386, 11.299], [1.114, 0.074, 5.988], [10.056, 5.0, 5.68], [2.691, 8.866, 8.241], [0.391, 0.531, 7.356], [1.196, 4.771, 11.801], [2.609, 3.985, 11.482], [0.072, 7.45, 7.656], [1.223, 1.496, 5.207], [10.226, 5.808, 9.836], [0.449, 1.121, 12.041], [8.544, 4.627, 5.176], [2.99, 9.662, 9.604], [0.797, 4.043, 5.2], [2.659, 2.438, 12.029], [3.434, 2.932, 5.491], [6.974, 10.175, 9.838], [5.918, 7.465, 6.969], [4.088, 4.281, 7.59], [10.306, 6.548, 5.198], [3.887, 7.508, 12.947], [8.363, 1.619, 7.541], [0.286, 5.98, 8.336], [9.898, 3.308, 10.769], [2.669, 10.062, 6.042], [7.326, 5.067, 11.899], [9.507, 0.617, 8.164], [7.537, 9.067, 8.796], [5.611, 6.534, 8.261], [2.092, 7.518, 6.028], [8.942, 9.605, 8.268], [4.738, 3.371, 6.394], [8.318, 1.423, 11.616], [9.952, 1.056, 9.622], [7.131, 2.637, 7.931], [1.788, 3.089, 7.453], [8.939, 5.357, 12.076], [5.706, 2.26, 7.164], [6.842, 6.506, 6.032], [6.204, 5.93, 12.733], [4.492, 10.254, 9.444], [9.8, 1.715, 11.061], [4.694, 6.283, 12.181], [5.006, 6.857, 10.683], [3.784, 4.93, 12.102], [2.879, 8.553, 10.782], [5.168, 9.446, 11.844], [2.161, 0.449, 10.184], [2.046, 0.939, 11.757], [10.197, 4.844, 11.153], [1.808, 2.898, 5.816], [3.081, 8.616, 6.676], [2.35, 4.681, 15.557], [2.034, 8.892, 25.82], [8.998, 0.078, 22.14], [5.534, 8.89, 25.816], [1.916, 7.999, 21.502], [9.022, 9.339, 20.387], [10.418, 3.858, 16.321], [3.785, 2.492, 25.382], [8.99, 2.549, 21.864], [2.084, 4.051, 20.429], [2.591, 9.91, 17.642], [3.805, 5.409, 20.33], [3.787, 3.962, 23.991], [7.286, 3.96, 24.0], [8.897, 3.828, 20.176], [2.043, 6.449, 25.765], [9.022, 7.889, 21.899], [0.284, 3.965, 24.004], [7.283, 2.488, 25.387], [5.285, 4.019, 18.359], [5.461, 0.03, 22.086], [9.033, 6.448, 25.772], [3.624, 6.788, 21.696], [0.216, 6.676, 21.647], [8.903, 2.398, 18.442], [3.857, 0.218, 20.069], [3.885, 1.79, 17.468], [2.038, 3.64, 25.812], [7.288, 1.235, 23.801], [7.256, 6.69, 21.671], [3.792, 6.49, 23.806], [0.276, 1.239, 23.806], [2.006, 5.396, 22.208], [5.537, 5.079, 24.288], [0.282, 9.21, 24.006], [7.287, 6.488, 23.81], [10.479, 6.966, 14.569], [3.783, 9.21, 24.0], [9.032, 3.639, 25.82], [8.066, 6.623, 18.457], [5.634, 9.368, 20.382], [3.785, 7.741, 25.393], [3.745, 1.522, 21.753], [0.284, 7.743, 25.4], [9.034, 5.08, 24.296], [2.146, 0.08, 22.193], [5.535, 1.196, 25.752], [7.284, 7.74, 25.396], [3.783, 1.235, 23.8], [7.256, 8.037, 19.931], [7.286, 9.207, 24.002], [5.536, 6.446, 25.766], [0.262, 1.482, 21.702], [0.282, 2.492, 25.39], [0.298, 2.992, 20.246], [5.535, 10.324, 24.283], [0.286, 6.491, 23.814], [9.032, 8.891, 25.824], [2.033, 10.327, 24.289], [5.532, 3.638, 25.813], [5.446, 4.048, 20.509], [0.829, 6.299, 17.37], [8.084, 8.183, 13.959], [5.201, 4.894, 15.675], [2.032, 1.2, 25.757], [9.032, 10.328, 24.29], [7.252, 1.476, 21.719], [2.037, 5.081, 24.29], [2.016, 2.61, 21.984], [9.03, 1.197, 25.763], [9.442, 5.205, 18.795], [5.641, 5.331, 22.167], [1.572, 9.502, 21.272], [7.115, 2.865, 20.186], [9.092, 5.306, 21.882], [8.14, 5.531, 14.668], [5.407, 9.978, 18.111], [3.765, 2.869, 20.198], [6.033, 6.877, 17.781], [1.288, 4.669, 16.852], [7.596, 4.891, 17.179], [5.48, 2.597, 22.028], [1.944, 3.84, 18.262], [6.114, 4.057, 16.815], [9.101, 10.041, 18.38], [7.156, 5.432, 20.053], [0.153, 6.303, 18.854], [3.864, 0.314, 18.237], [1.01, 5.778, 20.036], [9.792, 7.55, 19.467], [9.432, 1.032, 17.49], [7.279, 0.043, 20.262], [4.369, 7.342, 17.796], [4.099, 8.076, 19.442], [8.835, 7.045, 14.946], [6.412, 2.5, 16.259], [8.593, 7.458, 16.707], [0.411, 10.223, 20.505], [8.641, 0.96, 16.019], [3.427, 5.972, 17.679], [4.074, 8.218, 16.406], [0.59, 1.143, 17.211], [5.427, 7.849, 21.725]]}, "structure_after_r2SCAN": {"cell_angstrom": [10.5, 10.5, 31.0], "elements": "O Si O Si O O Si Si O Si O Si O O O O Si O O O O Si Si O O O Si O O O O O Si O O O O Si O O O O Si O O Si Si Si O O O Si O O Si O O O O O O Si Si O O O O O Si Si Si Si O O O O O Hf O Hf O Hf O O O O Hf O O O Hf O O O Hf Hf O O O O O Hf O O O Hf O O O O O Hf Hf Hf Hf Hf Hf O O Hf O O O O Hf Hf O Hf O O Hf O Hf O O O O Hf Hf Hf O O O O Be O O O O O O Tc O O O Tc O O Be Tc O O Tc O Tc O Tc O O O O O O O O", "tags": "1100011110000011101010000110011010101000100101000000110010011111111111001212111211112212122112111112212212221221121221222122121222221111221212111111111111111111111111111111111", "positions_angstrom": [[2.796, 10.27, 12.672], [7.017, 2.265, 11.121], [5.775, 4.204, 5.437], [0.482, 7.724, 6.08], [7.397, 4.171, 7.447], [2.816, 3.793, 9.88], [5.586, 10.434, 10.614], [3.663, 8.938, 12.156], [6.962, 3.521, 12.124], [7.151, 4.893, 6.0], [1.87, 5.605, 8.315], [2.647, 4.184, 8.326], [4.549, 8.046, 6.338], [10.038, 4.964, 7.311], [7.066, 2.642, 9.543], [7.037, 5.304, 10.31], [6.286, 6.591, 9.717], [0.224, 9.252, 5.536], [7.478, 7.701, 9.659], [6.677, 8.81, 7.451], [5.673, 1.393, 11.293], [1.114, 0.074, 5.988], [10.056, 5.0, 5.68], [2.691, 8.866, 8.241], [0.391, 0.531, 7.356], [1.197, 4.782, 11.806], [2.607, 3.995, 11.48], [0.072, 7.45, 7.656], [1.223, 1.496, 5.207], [10.217, 5.794, 9.836], [0.446, 1.104, 12.042], [8.544, 4.627, 5.176], [2.986, 9.668, 9.596], [0.797, 4.043, 5.2], [2.644, 2.449, 12.036], [3.434, 2.932, 5.491], [6.971, 10.178, 9.831], [5.918, 7.465, 6.969], [4.088, 4.281, 7.59], [10.306, 6.548, 5.198], [3.909, 7.519, 12.948], [8.363, 1.619, 7.541], [0.286, 5.98, 8.336], [9.899, 3.302, 10.793], [2.669, 10.062, 6.042], [7.331, 5.068, 11.897], [9.507, 0.617, 8.164], [7.537, 9.067, 8.796], [5.611, 6.534, 8.261], [2.092, 7.518, 6.028], [8.942, 9.605, 8.268], [4.738, 3.371, 6.394], [8.314, 1.419, 11.625], [9.947, 1.058, 9.625], [7.131, 2.637, 7.931], [1.788, 3.089, 7.453], [8.942, 5.352, 12.105], [5.706, 2.26, 7.164], [6.842, 6.506, 6.032], [6.215, 5.929, 12.752], [4.489, 10.26, 9.443], [9.798, 1.708, 11.065], [4.703, 6.284, 12.181], [5.019, 6.852, 10.69], [3.787, 4.934, 12.111], [2.893, 8.557, 10.776], [5.178, 9.45, 11.832], [2.163, 0.454, 10.188], [2.046, 0.944, 11.756], [10.196, 4.843, 11.159], [1.808, 2.898, 5.816], [3.081, 8.616, 6.676], [2.382, 4.096, 16.08], [2.033, 8.239, 26.322], [8.985, -0.562, 22.639], [5.534, 8.237, 26.317], [1.921, 7.35, 22.015], [9.016, 8.715, 20.874], [10.468, 3.236, 16.871], [3.784, 1.839, 25.884], [9.009, 1.904, 22.39], [2.091, 3.406, 20.937], [2.676, 9.404, 17.965], [3.808, 4.778, 20.835], [3.786, 3.309, 24.493], [7.286, 3.308, 24.502], [8.919, 3.225, 20.706], [2.042, 5.796, 26.266], [9.002, 7.261, 22.408], [0.283, 3.312, 24.505], [7.283, 1.835, 25.888], [5.448, 3.336, 18.878], [5.444, -0.62, 22.578], [9.033, 5.795, 26.273], [3.623, 6.126, 22.214], [0.2, 6.057, 22.15], [8.889, 1.844, 18.949], [3.893, -0.394, 20.487], [4.017, 1.229, 17.897], [2.037, 2.988, 26.313], [7.288, 0.583, 24.302], [7.249, 6.068, 22.164], [3.792, 5.837, 24.307], [0.276, 0.586, 24.307], [2.014, 4.748, 22.716], [5.536, 4.426, 24.79], [0.281, 8.557, 24.508], [7.287, 5.835, 24.311], [10.625, 6.61, 15.145], [3.782, 8.557, 24.501], [9.032, 2.986, 26.321], [8.064, 6.027, 18.913], [5.628, 8.73, 20.859], [3.785, 7.088, 25.894], [3.763, 0.87, 22.24], [0.283, 7.091, 25.901], [9.034, 4.427, 24.797], [2.172, -0.578, 22.691], [5.535, 0.543, 26.254], [7.284, 7.087, 25.898], [3.783, 0.582, 24.302], [7.254, 7.426, 20.408], [7.286, 8.555, 24.503], [5.535, 5.793, 26.267], [0.274, 0.842, 22.208], [0.282, 1.839, 25.892], [0.301, 2.358, 20.772], [5.535, 9.671, 24.784], [0.286, 5.838, 24.316], [9.032, 8.238, 26.326], [2.032, 9.674, 24.79], [5.531, 2.985, 26.314], [5.46, 3.413, 21.016], [0.904, 5.68, 17.947], [8.363, 8.128, 14.696], [5.223, 3.952, 16.141], [2.032, 0.547, 26.258], [9.032, 9.675, 24.791], [7.262, 0.842, 22.226], [2.037, 4.428, 24.791], [2.03, 1.955, 22.487], [9.03, 0.544, 26.264], [9.419, 4.593, 19.29], [5.63, 4.706, 22.675], [1.586, 8.849, 21.774], [7.149, 2.258, 20.742], [9.084, 4.672, 22.412], [8.167, 5.389, 14.944], [5.428, 9.37, 18.473], [3.784, 2.234, 20.702], [6.089, 6.416, 18.122], [1.338, 4.06, 17.382], [7.604, 4.389, 17.543], [5.484, 1.957, 22.541], [1.993, 3.216, 18.787], [6.244, 3.325, 17.311], [9.152, 9.52, 18.897], [7.143, 4.833, 20.552], [0.134, 5.659, 19.382], [3.939, -0.254, 18.643], [0.974, 5.112, 20.569], [9.806, 6.927, 20.005], [9.674, 0.522, 18.123], [7.258, -0.58, 20.756], [4.382, 6.669, 18.233], [4.112, 7.449, 19.852], [8.979, 6.768, 15.47], [6.725, 1.78, 16.864], [8.732, 6.935, 17.281], [0.411, 9.559, 21.041], [9.319, 0.469, 16.496], [3.608, 5.198, 18.218], [3.856, 7.497, 16.887], [0.835, 0.678, 18.349], [5.417, 7.219, 22.194]]}, "run_times": ["melt and quench of 2 cells with the learned potential PET-MAD, 64 runs (175 atoms): 2,237 to 7,540 s each on 4 vCPUs (AMD EPYC, Intel Xeon).", "r²SCAN relaxation, 126 runs (175 atoms): 213 to 1,659 s each on 16 vCPUs (AMD EPYC, Intel Xeon).", "HSE06 single point, 3 runs (175 atoms): 982 to 1,616 s each on 16 vCPUs (AMD EPYC, Intel Xeon)."]}